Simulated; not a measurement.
{"series": "Core levels of the products of the adsorption of ethyl compounds, EtX, on bare θ-TaN(0001), ending in Ta", "what_changes": "the head group X", "about": "These values are gathered from the members' own records, and the series may have further members that aren't given here. A pair of members is compared in the methods that have both. The methods disagree on it if two put it in opposite orders, each by more than any stated margin, and it's otherwise too close to tell if one is within that margin. Signs are counted likewise. A percentage is null where the mean size is within the margin. Agreement between methods doesn't show that they're right.", "quantities": [{"quantity": "shift of the named atom's line from the free molecule's, in eV", "methods_and_checks": ["Plane-wave PAW DFT in VASP 6.6.1, as the difference of total energies with and without a core hole, corrected on a surface for the hole's periodic images. Each functional takes the same structure, which r²SCAN+rVV10 in our DFT code relaxed, mostly from a learned potential's proposal. Each element's binding energies are tied to one measured line, so the functionals' agreement on their size shows little, and it's their changes between members that test them. The runs have a frozen core, and on our test molecules r²SCAN's 2p shifts of Al, Si, P and S were on average 6 to 7% larger than all-electron PySCF's, by up to 0.6 eV, and some metals' were off by as large a share or more. A small shift whose initial- and final-state parts nearly cancel can be off by a larger one. A member with unlike atoms of an element gives the sort that its note names. Unless the quantity names an element, that atom can be of another element from one member to the next, as the one that binds comes first. Outside metals each face has its own zero, its vacuum level, so a change of binding energy between faces includes that of their potentials, and spectra wouldn't show it as it stands. Members can differ in their site and coverage, and their own records have the known errors."], "members": [{"member": "EtOH", "note": "1s of O in C2H5O, bonded to C, and to 3 Ta of the surface; counted from free EtOH's O bonded to H and C; its sort is unchecked against measurements", "r²SCAN": -1.14, "RPBE": -1.25, "PBEsol": -0.94}, {"member": "EtSH", "note": "2p3/2 of S, bonded to 3 Ta of the surface; counted from free EtSH's S bonded to H and C; its sort is unchecked against measurements", "r²SCAN": -2.58, "RPBE": -2.65, "PBEsol": -2.38}], "agreement": {"margin": 0.1, "all methods": {"on_each_member's_sign": {"agree": 2, "disagree": 0}, "on_each_pair's_order": {"agree": 1, "disagree": 0}}, "RPBE against r²SCAN": {"on_each_member's_sign": {"agree": 2, "disagree": 0}, "on_each_pair's_order": {"agree": 1, "disagree": 0}, "mean_difference": -0.09, "mean_absolute_difference_as_percent_of_the_mean_size": 4.8, "mean_absolute_difference_in_changes_between_members_as_percent_of_their_mean_size": 2.8}, "PBEsol against r²SCAN": {"on_each_member's_sign": {"agree": 2, "disagree": 0}, "on_each_pair's_order": {"agree": 1, "disagree": 0}, "mean_difference": 0.2, "mean_absolute_difference_as_percent_of_the_mean_size": 10.8, "mean_absolute_difference_in_changes_between_members_as_percent_of_their_mean_size": 0.0}}}, {"quantity": "C 1s binding energy from the Fermi level, in eV", "methods_and_checks": ["Plane-wave PAW DFT in VASP 6.6.1, as the difference of total energies with and without a core hole, corrected on a surface for the hole's periodic images. Each functional takes the same structure, which r²SCAN+rVV10 in our DFT code relaxed, mostly from a learned potential's proposal. Each element's binding energies are tied to one measured line, so the functionals' agreement on their size shows little, and it's their changes between members that test them. The runs have a frozen core, and on our test molecules r²SCAN's 2p shifts of Al, Si, P and S were on average 6 to 7% larger than all-electron PySCF's, by up to 0.6 eV, and some metals' were off by as large a share or more. A small shift whose initial- and final-state parts nearly cancel can be off by a larger one. A member with unlike atoms of an element gives the sort that its note names. Unless the quantity names an element, that atom can be of another element from one member to the next, as the one that binds comes first. Outside metals each face has its own zero, its vacuum level, so a change of binding energy between faces includes that of their potentials, and spectra wouldn't show it as it stands. Members can differ in their site and coverage, and their own records have the known errors."], "members": [{"member": "EtOH", "note": "1s of C in C2H5O, bonded to 2 H, O and C; its sort is unchecked against measurements", "r²SCAN": 286.5, "RPBE": 286.46, "PBEsol": 286.45}, {"member": "EtSH", "note": "1s of C in C2H5, bonded to 2 H and C, and to 3 Ta of the surface; its sort is unchecked against measurements", "r²SCAN": 284.69, "RPBE": 284.77, "PBEsol": 284.88}], "agreement": {"margin": 0.1, "all methods": {"on_each_member's_sign": {"agree": 2, "disagree": 0}, "on_each_pair's_order": {"agree": 1, "disagree": 0}}, "RPBE against r²SCAN": {"on_each_member's_sign": {"agree": 2, "disagree": 0}, "on_each_pair's_order": {"agree": 1, "disagree": 0}, "mean_difference": 0.02, "mean_absolute_difference_as_percent_of_the_mean_size": 0.0, "mean_absolute_difference_in_changes_between_members_as_percent_of_their_mean_size": 6.6}, "PBEsol against r²SCAN": {"on_each_member's_sign": {"agree": 2, "disagree": 0}, "on_each_pair's_order": {"agree": 1, "disagree": 0}, "mean_difference": 0.07, "mean_absolute_difference_as_percent_of_the_mean_size": 0.0, "mean_absolute_difference_in_changes_between_members_as_percent_of_their_mean_size": 13.3}}}, {"quantity": "shift from the substrate's own line, of a surface atom that the species has changed, in eV", "methods_and_checks": ["Plane-wave PAW DFT in VASP 6.6.1, as the difference of total energies with and without a core hole, corrected on a surface for the hole's periodic images. Each functional takes the same structure, which r²SCAN+rVV10 in our DFT code relaxed, mostly from a learned potential's proposal. Each element's binding energies are tied to one measured line, so the functionals' agreement on their size shows little, and it's their changes between members that test them. The runs have a frozen core, and on our test molecules r²SCAN's 2p shifts of Al, Si, P and S were on average 6 to 7% larger than all-electron PySCF's, by up to 0.6 eV, and some metals' were off by as large a share or more. A small shift whose initial- and final-state parts nearly cancel can be off by a larger one. A member with unlike atoms of an element gives the sort that its note names. Unless the quantity names an element, that atom can be of another element from one member to the next, as the one that binds comes first. Outside metals each face has its own zero, its vacuum level, so a change of binding energy between faces includes that of their potentials, and spectra wouldn't show it as it stands. Members can differ in their site and coverage, and their own records have the known errors."], "members": [{"member": "EtOH", "note": "4f7/2 of surface Ta bonded to 3 N, and to O of the species; its sort is unchecked against measurements", "r²SCAN": -0.62, "RPBE": -0.51, "PBEsol": -0.45}, {"member": "EtSH", "note": "4f7/2 of surface Ta bonded to H and 3 N, and to C of the species; its sort is unchecked against measurements", "r²SCAN": -0.93, "RPBE": -0.81, "PBEsol": -0.76}], "agreement": {"margin": 0.1, "all methods": {"on_each_member's_sign": {"agree": 2, "disagree": 0}, "on_each_pair's_order": {"agree": 1, "disagree": 0}}, "RPBE against r²SCAN": {"on_each_member's_sign": {"agree": 2, "disagree": 0}, "on_each_pair's_order": {"agree": 1, "disagree": 0}, "mean_difference": 0.115, "mean_absolute_difference_as_percent_of_the_mean_size": 14.8, "mean_absolute_difference_in_changes_between_members_as_percent_of_their_mean_size": 3.2}, "PBEsol against r²SCAN": {"on_each_member's_sign": {"agree": 2, "disagree": 0}, "on_each_pair's_order": {"agree": 1, "disagree": 0}, "mean_difference": 0.17, "mean_absolute_difference_as_percent_of_the_mean_size": 21.9, "mean_absolute_difference_in_changes_between_members_as_percent_of_their_mean_size": 0.0}}}]}